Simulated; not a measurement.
{"formula": "Y2Rh5ZnGe2", "space_group": "P4/mbm", "property": "Bader charges", "method": {"name": "r²SCAN, with Bader's analysis of the density", "program": "our DFT code", "known_error": "In our tests on over 100 crystals, our DFT code's and VASP's mean charges of an element differed by 0.01 e in the median, and by about 0.3 e at most, in perchlorates, where our DFT code's match a calculation with all the electrons."}, "notes": ["Sites are numbered by element in the order of the structure's list, and are given only where an element's atoms differ by 0.05 e or more.", "A Bader charge is not an oxidation state: in a salt it's usually smaller, and in an alloy it also counts how the atoms share the space.", "Our own script averages the atoms' charges, and gives any maximum of the density on a bond between two like atoms of a non-metal or metalloid to those atoms.", "Electrons between the atoms, as in an electride, count as an atom's unless the density has a maximum there."], "structure": {"cell": {"a": 9.715, "c": 3.497}, "sites": [["Y", "4g", 0.1731, 0.6731, 0], ["Rh", "2c", 0, 0.5, 0.5], ["Rh", "8j", 0.0667, 0.2057, 0.5], ["Zn", "2a", 0, 0, 0], ["Ge", "4g", 0.3734, 0.8734, 0]], "relaxed_in": "r²SCAN", "starting_structure": "a calculated one from the Alexandria database"}, "values": {"mean_charges_e": {"Y": 1.73, "Rh": -0.76, "Zn": 0.24, "Ge": 0.05}, "charges_of_unlike_sites_e": {"Rh1": -0.84, "Rh2": -0.74}, "mean_basin_volumes_Å3": {"Y": 14.0, "Rh": 19.3, "Zn": 13.8, "Ge": 13.3}}, "ground_state": {"method": "r²SCAN", "program": "our DFT code", "energy_above_hull_meV_per_atom": 40, "magnetic_order": "none"}, "run_times": {"this_property": ["Our DFT code, r²SCAN single point with Bader charges (20 atoms, 288 k-points): 38 s on 16 vCPUs (Intel Xeon)."]}}